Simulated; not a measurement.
{"formula": "SrSnTeO6", "space_group": "P312", "property": "infrared spectrum", "method": {"name": "r²SCAN, from the harmonic vibrations at Γ and the Born charges", "program": "dft", "known_error": "In our tests of r²SCAN on 200 measured infrared and Raman lines of 41 crystals, half of the frequencies were within 1.6% and nine in ten within 7%, soft ones worst, but no intensity was compared with a measurement."}, "notes": ["By symmetry, the optical modes are 3A1, seen in Raman spectra alone; 5A2, seen in infrared spectra alone; and 8E, seen in both Raman and infrared spectra.", "Only a few kinds of bond are examined in naming a mode's motion, so it may also stretch others.", "The lines are at their harmonic, transverse frequencies. Stability away from Γ wasn't calculated. Intensities are areas, averaged over directions and for a mole of the formula as it's written. A relative one has the largest as 100, and is null where symmetry forbids the line. Brackets give the direction of the field that is absorbed. Only the main shares of the kinetic energy are given.", "The values leave out spin–orbit coupling.", "The remaining notes are on the crystal's structure and ground state.", "The gap in r²SCAN is typically 20 to 30% too narrow, by our tests."], "structure": {"cell": {"a": 5.319, "c": 5.368}, "sites": [["Sr", "1a", 0, 0, 0], ["Sn", "1d", "1/3", "2/3", 0.5], ["Te", "1f", "2/3", "1/3", 0.5], ["O", "6l", 0.3847, 0.0186, 0.705]], "relaxed_in": "r²SCAN", "starting_structure": "a calculated one, made by putting other elements into a structure from the Materials Project or the Crystallography Open Database and relaxing it with the learned potential PET-OMat"}, "values": {"infrared_active_lines": 13, "strongest_line_cm-1": 527, "its_intensity_km_per_mol": 2421, "total_intensity_km_per_mol": 5192, "highest_polar_longitudinal_frequency_cm-1": 708, "lines": [{"frequency_cm-1": 127, "symmetry": "E (⊥ c)", "relative_intensity": 7, "raman_active": true, "kinetic_energy": "Sr 79%"}, {"frequency_cm-1": 131, "symmetry": "A2 (∥ c)", "relative_intensity": 3, "raman_active": false, "kinetic_energy": "Te 32%, Sr 27%, O 25%"}, {"frequency_cm-1": 146, "symmetry": "A2 (∥ c)", "relative_intensity": 3, "raman_active": false, "kinetic_energy": "Sn 44%, Sr 42%"}, {"frequency_cm-1": 210, "symmetry": "E (⊥ c)", "relative_intensity": 2, "raman_active": true, "kinetic_energy": "O 92%"}, {"frequency_cm-1": 268, "symmetry": "A2 (∥ c)", "relative_intensity": 0, "raman_active": false, "kinetic_energy": "O 77%"}, {"frequency_cm-1": 288, "symmetry": "E (⊥ c)", "relative_intensity": 26, "raman_active": true, "kinetic_energy": "O 51%, Sn 42%"}, {"frequency_cm-1": 308, "symmetry": "A1", "relative_intensity": null, "raman_active": true, "kinetic_energy": "O 100%"}, {"frequency_cm-1": 326, "symmetry": "E (⊥ c)", "relative_intensity": 11, "raman_active": true, "kinetic_energy": "O 49%, Te 40%"}, {"frequency_cm-1": 469, "symmetry": "E (⊥ c)", "relative_intensity": 15, "raman_active": true, "kinetic_energy": "O 96%", "motion": "stretches Sn–O"}, {"frequency_cm-1": 527, "symmetry": "E (⊥ c)", "relative_intensity": 100, "raman_active": true, "kinetic_energy": "O 88%", "motion": "stretches Sn–O and Te–O"}, {"frequency_cm-1": 547, "symmetry": "A2 (∥ c)", "relative_intensity": 21, "raman_active": false, "kinetic_energy": "O 82%", "motion": "stretches Sn–O"}, {"frequency_cm-1": 568, "symmetry": "E (⊥ c)", "relative_intensity": 0, "raman_active": true, "kinetic_energy": "O 100%", "motion": "stretches Te–O"}, {"frequency_cm-1": 620, "symmetry": "A2 (∥ c)", "relative_intensity": 18, "raman_active": false, "kinetic_energy": "O 87%", "motion": "stretches Te–O"}, {"frequency_cm-1": 627, "symmetry": "A1", "relative_intensity": null, "raman_active": true, "kinetic_energy": "O 100%", "motion": "stretches Sn–O"}, {"frequency_cm-1": 662, "symmetry": "E (⊥ c)", "relative_intensity": 8, "raman_active": true, "kinetic_energy": "O 96%", "motion": "stretches Te–O"}, {"frequency_cm-1": 686, "symmetry": "A1", "relative_intensity": null, "raman_active": true, "kinetic_energy": "O 100%", "motion": "stretches Te–O"}]}, "ground_state": {"method": "r²SCAN", "program": "dft", "energy_above_hull_meV_per_atom": 0, "magnetic_order": "none"}, "notes_on_the_results": {"notes": ["The Born charges, as means over directions and each element's atoms, are 2.67 for Sr, 3.75 for Sn, 4.65 for Te and −1.84 for O. A line's dipole needn't follow from the mean Born charges, since their principal values run from 2.35 to 4.44 for Sn, from 3.38 to 5.29 for Te and from −2.49 to −1.14 for O."]}, "run_times": {"this_property": ["r²SCAN DFPT Γ-point phonons, permittivity and Born charges with their ground state (9 atoms, 81 k-points, further k-points of its own for the field's response): 53 s on 4 vCPUs (Intel Xeon 6975P-C)."]}}